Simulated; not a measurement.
{"formula": "NaICl6", "space_group": "C2/c", "property": "orbital make-up of the electronic states", "method": {"name": "r²SCAN+rVV10, with Löwdin's projections of the states", "program": "our DFT code", "known_error": "In our tests on 61 crystals, our DFT code and VASP agreed within 0.05 eV on a centre and 1 point on a share nine times in ten, but another choice of orbitals often changes a share by 10 to 60% of itself, and typically moves a centre by 0.1 eV, or by 0.3 for an early metal's d and 0.7 for a metal's p."}, "notes": ["Our DFT code projects the states on free atoms' orbitals, made orthogonal by Löwdin's method, and our own script averages over energy, so counts and shares are approximate.", "A shell's centre is the mean energy of the middle 80% of its filled states, over all its element's atoms, and its marks are the means around their 10% and 90% points. Its count includes its share of the bonds, so a formally empty shell has one too.", "Energies are from the valence-band top, and states are counted down to −17 eV. A shell may have gaps between its marks, so its centre is a mean and needn't be a level. Weight in a distant band can pull a mark far out, and the centre too.", "The shares of the highest filled and the lowest empty state are means over any states that are degenerate with them. Those within 0.3 eV can differ, since a flatter band nearby can outweigh that state.", "The rest of the states lies in shells that aren't named, such as most elements' outer s, or in no orbital, as between the atoms. Most metals' empty p shells aren't projected on, so their neighbours' counts and shares take in part of that weight.", "These states are calculated without spin–orbit coupling, which would split I 5p.", "The remaining notes are on the crystal's structure and ground state.", "The gap of a halide in r²SCAN+rVV10 is typically 25 to 35% too narrow, by our tests.", "With spin–orbit coupling a gap in r²SCAN+rVV10 is usually too narrow, so it needn't be nearer the real one than the gap without."], "caution": "The crystal's structure or ground state is in some doubt; see the notes after the results.", "values": {"filled_shells": {"I 5p": {"electrons_per_atom": 3.3, "centre_eV": null, "lower_mark_eV": null, "upper_mark_eV": -5.4}, "Cl 3p": {"electrons_per_atom": 5.4, "centre_eV": -1.61, "lower_mark_eV": -4.1, "upper_mark_eV": -0.5}}, "shares_within_0.3_eV_of_the_valence_band_top_percent": {"Cl 3p": 89, "the rest": 11}, "shares_within_0.3_eV_of_the_conduction_band_bottom_percent": {"Cl 3p": 51, "I 5p": 43, "the rest": 6}, "shares_of_the_highest_filled_state_percent": {"Cl 3p": 89, "the rest": 11}, "shares_of_the_lowest_empty_state_percent": {"Cl 3p": 50, "I 5p": 44, "the rest": 6}}, "structure": {"cell": {"a": 9.714, "b": 7.886, "c": 11.527, "beta": 99.25}, "sites": [["Na", "4e", 0, 0.533, 0.25], ["I", "4c", 0.25, 0.25, 0], ["Cl", "8f", 0.0166, 0.1638, 0.8977], ["Cl", "8f", 0.1691, 0.2426, 0.1967], ["Cl", "8f", 0.177, 0.4486, 0.4706]], "relaxed_in": "r²SCAN+rVV10", "starting_structure": "a calculated one from the Alexandria database"}, "ground_state": {"method": "r²SCAN+rVV10", "program": "our DFT code", "energy_above_hull_meV_per_atom": 30, "magnetic_order": "none"}, "notes_on_the_results": {"notes": ["Part of I 5p lies far down, among the s bands, which pull its lower mark down to −14.4 eV, and can pull its centre too, which comes out at −6.45 eV, so neither is given as a value.", "The remaining notes are on the crystal's structure and ground state.", "The crystal's relaxation moved far from the starting structure."]}, "run_times": {"this_property": ["Our DFT code, r²SCAN+rVV10 single point with density of states (16 atoms, 48 k-points, 405-point k-mesh for the density of states): 48 s on 16 vCPUs (Intel Xeon)."]}}